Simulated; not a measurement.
{"formula": "Fe2As", "space_group": "P4/nmm", "property": "relaxed structure and ground state", "method": {"name": "r²SCANh", "program": "dft", "in_general": "The crystal is relaxed with density functional theory in a plane-wave PAW code, using r²SCANh, a hybrid of r²SCAN with a tenth of exact exchange, with spin. DFT starts from a learned potential's guess (PET-MAD or PET-OMat) where that lies near the starting structure, and from the starting structure too where the guess goes far. A few collinear magnetic orders are tried wherever a moment survives, and the relaxation keeps the starting symmetry unless such an order lowers it. All this is at 0 K, for perfectly ordered crystals, without zero-point energy, spin–orbit coupling, a Hubbard U or long-range dispersion forces. Here r²SCAN relaxes each crystal first and searches its magnetic orders. r²SCANh then relaxes it again on a coarser k-mesh, and its energy is corrected to the usual mesh by the change that r²SCAN shows between the two. That leaves an error of about 2 meV per atom in an insulator, and up to 20 in a metal. Where both functionals give a crystal no moments and a gap of over 0.15 eV, and r²SCAN shows that the coarser mesh displaces its structure, that is corrected in the same way.", "caveats": ["In a magnetic alloy or element, r²SCANh has several states of the d orbitals, and one of lower symmetry may lie below this one. In our tests in HSE06 one did in four of eight such metals, by 0.04 to 0.21 eV per atom. Opposed spins can themselves lower the symmetry and reach such a state, so the difference between the two orders may be off by as much."]}, "notes": ["In a magnetic alloy or element, r²SCANh has several states of the d orbitals, and one of lower symmetry may lie below this one. In our tests in HSE06 one did in four of eight such metals, by 0.04 to 0.21 eV per atom. Opposed spins can themselves lower the symmetry and reach such a state, so the difference between the two orders may be off by as much.", "r²SCANh began from r²SCAN's result, and ran on a coarser k-mesh. Its energy is corrected to the usual mesh by the change that r²SCAN shows between the two, which in a metal leaves it uncertain by 5 to 20 meV per atom."], "values": {"volume_Å3_per_atom": 14.4, "density_g_per_cm3": 7.17, "formation_energy_eV_per_atom": -0.04, "band_gap_eV": 0.0, "magnetic_order": "antiferromagnetic", "net_spin_moment_μB_per_formula_unit": 0.0, "largest_atomic_spin_moment_μB": 3.15}, "structure": {"origin_choice": 2, "cell": {"a": 3.867, "c": 5.779}, "sites": [["Fe", "2a", 0.75, 0.25, 0], ["Fe", "2c", 0.25, 0.25, 0.2774], ["As", "2c", 0.25, 0.25, 0.7191]], "relaxed_in": "r²SCANh", "starting_structure": "a measured one from the Crystallography Open Database", "before_relaxation": {"space_group": "P4/nmm", "origin_choice": 2, "cell": {"a": 3.627, "c": 5.973}, "sites": [["Fe", "2a", 0.75, 0.25, 0], ["Fe", "2c", 0.25, 0.25, 0.33], ["As", "2c", 0.25, 0.25, 0.735]]}}, "measured": ["Measured at an unlisted temperature: a = 3.627 Å and c = 5.973 Å (Arkiv foer Kemi, Mineralogi och Geologi, B 12, 1, 1935; COD 1011298). Cells that old were often given in kX units, and so may be 0.2% too short. The relaxed volume is 10.0% larger. In the measured cell, the relaxed fractional coordinates put the farthest atom 0.31 Å from its measured place. One Fe atom's 4 nearest Fe in the measured crystal lie at a mean of 2.68 Å, and in the relaxed one the same atoms lie at a mean of 2.51 Å. Either the calculation or the measurement may be at fault, since published coordinates are often much less sure than the cell."], "notes_on_the_results": {"notes": ["Relaxed Fe₂As: space group P4/nmm, 6 atoms in the primitive cell, 14.40 Å³ per atom, 7.17 g/cm³", "Neighbours: Fe1 has 8 Fe (4 at 2.51 and 4 at 2.73 Å) and 4 As at 2.52 Å [FeAs₄ tetrahedron, angles 100 to 114°]. Fe2 has 4 Fe at 2.51 Å and 5 As (1 at 2.55 and 4 at 2.73 Å) [1 more As at 3.23 Å]. As has 9 Fe (4 at 2.52, 1 at 2.55 and 4 at 2.73 Å).", "DFT ends in this structure both from the starting structure and from a learned potential's guess. Those two relaxations were in r²SCAN, from whose result r²SCANh went on.", "Formation energy: −0.040 eV per atom, from ferromagnetic bcc Fe (space group Im-3m) and grey As (space group R-3m).", "Magnetism: undecided, since r²SCANh can't rank its best parallel and opposed orders. The results here are for the one that is antiferromagnetic, with no net moment. Spins are parallel out to 2.73 Å, and opposed in all of the Fe2–Fe2 pairs at 3.75 Å and in none of the Fe1–Fe1 pairs at 3.87 Å. The spins form (001) layers 1.6 to 2.6 Å apart, three up and three down. The moments within atomic spheres, whose radii are about 0.4 of each atom's shortest bond and so grow with it, are Fe1 ±2.93, Fe2 ±3.15, As ±0.06 μB. r²SCAN searched the magnetic orders from 16 collinear starts, and its best with opposed spins was then relaxed in r²SCANh, as were parallel spins. In r²SCANh it lies 8.5 meV per Fe below them, give or take 30 on these k-meshes, which is too little to rank them. The order that can't be ranked against this one has a net moment. In r²SCAN itself, the best order with opposed spins lies 4.5 meV per Fe below parallel spins.", "r²SCAN had relaxed the crystal to 13.98 Å³ per atom.", "Band gap (r²SCANh): none, so it is a metal. The run keeps the crystal's symmetry, so it would miss a gap that needs orbitals or charges to order."]}, "run_times": {"this_calculation": ["r²SCAN single point, 19 runs: from 4 s (6 atoms, 384 k-points, light settings) to 29 s (6 atoms, 972 k-points, spin-polarised) on 4 vCPUs, summing to 3.9 min.", "r²SCAN single point, 8 runs (spin-polarised): from 9 s (12 atoms, 250 k-points, light settings) to 18 s (24 atoms, 128 k-points, light settings) on 16 vCPUs, summing to 94 s.", "r²SCAN relaxation, 6 runs (spin-polarised): from 13 s (6 atoms, 490 k-points, 8 steps) to 60 s (24 atoms, 128 k-points, 8 steps) on 16 vCPUs, summing to 2.5 min.", "r²SCAN relaxation (6 atoms, 192 k-points, spin-polarised, 6 steps): 18 s on 4 vCPUs (AMD EPYC).", "r²SCAN single point (6 atoms, 384 k-points, spin-polarised, light settings): 10 s on 4 vCPUs (AMD EPYC).", "r²SCANh single point, 2 runs (12 atoms, 147 k-points, spin-polarised): 92 s to 4.5 min each on 32 vCPUs.", "r²SCANh single point, 2 runs (6 atoms, 294 k-points, spin-polarised): 2.8 min each on 16 vCPUs.", "r²SCANh relaxation (12 atoms, 147 k-points, spin-polarised, 6 steps): 29 min on 32 vCPUs (Intel Xeon).", "r²SCANh relaxation (6 atoms, 294 k-points, spin-polarised, 7 steps): 14 min on 16 vCPUs (AMD EPYC).", "Together these used 25 vCPU-hours."]}}